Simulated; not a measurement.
{"formula": "Ba3(VO)2(PO4)4", "space_group": "P-1", "property": "refractive index and optical absorption", "method": {"name": "r²SCAN by independent particles, moved to HSE06's gap, without excitons, local fields, phonons or spin–orbit coupling", "program": "dft", "known_error": "In our tests on 54 crystals with direct gaps over 1.2 eV, it missed the refractive index measured below the gap by 3% on average, while Abbe numbers were about a quarter too high, and absorption near the edge was often only half the measured."}, "notes": ["The onsets share the error of HSE06's gap. In our tests on 25 oxides of early transition metals to which it gave 2 to 4 eV, HSE06 missed the measured gap, mostly an edge of absorption, by 0.4 eV on average, and was usually too wide.", "Coordinates of k are in the reciprocal axes of the conventional cell.", "The remaining notes are on the crystal's structure and ground state.", "The gap in r²SCAN is typically 20 to 30% too narrow, by our tests."], "structure": {"cell": {"a": 4.747, "b": 8.826, "c": 9.494, "alpha": 89.07, "beta": 77.82, "gamma": 79.05}, "sites": [["Ba", "1a", 0, 0, 0], ["Ba", "2i", 0.421, 0.7863, 0.412], ["V", "2i", 0.2522, 0.5998, 0.7682], ["P", "2i", 0.1906, 0.6288, 0.1348], ["P", "2i", 0.2879, 0.1492, 0.2873], ["O", "2i", -0.0031, 0.7548, 0.2378], ["O", "2i", 0.0055, 0.2041, 0.2263], ["O", "2i", 0.0543, 0.4826, 0.1317], ["O", "2i", 0.2042, 0.1006, 0.4431], ["O", "2i", 0.2399, 0.5433, 0.6098], ["O", "2i", 0.2689, 0.6865, 0.9831], ["O", "2i", 0.4417, 0.2886, 0.2932], ["O", "2i", 0.4748, 0.575, 0.1959], ["O", "2i", 0.4717, 0.0162, 0.1895]], "relaxed_in": "r²SCAN", "starting_structure": "a guess, made by putting other elements into another crystal's structure, and relaxing or resizing it with learned potentials"}, "values": {"refractive_index_at_long_wavelengths": 1.86, "electronic_permittivity": 3.44, "refractive_index_at_589_nm": 1.92, "refractive_index_at_589_nm_by_polarisation": {"at 37° from c": 1.87, "at 50° from b": 1.92, "at 29° from a": 1.96}, "birefringence_at_long_wavelengths": 0.057, "birefringence_at_589_nm": 0.091, "abbe_number": 16, "onset_of_direct_absorption_at_1_per_μm_eV": 3.28, "onset_above_band_gap_eV": 0.06, "onset_of_direct_absorption_at_10_per_μm_eV": 3.72, "direct_absorption_at_589_nm_per_μm": 0, "efficiency_of_an_ideal_solar_cell_0.5_μm_thick_by_direct_absorption_percent": 2.3}, "ground_state": {"method": "r²SCAN", "program": "dft", "energy_above_hull_meV_per_atom": 0, "magnetic_order": "none"}, "notes_on_the_results": {"notes": ["Every transition is moved up by 1.23 eV, which makes the least direct gap 3.23 eV, as in HSE06. That is also its band gap, to within 0.02 eV.", "The transition across r²SCAN's least direct gap, at the zone-boundary point k = (0, 0.5, 0), is weak: its Kane energy 2|p|²/m is 0.01 eV, as a mean over polarisations. No transition at that point up to 3.0 eV higher has a mean Kane energy of 1 eV.", "Some polarisation reaches 1 per μm at 3.25 eV, and at 3.69 eV all of them do, a spread of 0.45 eV. The first polarisation lies at 17° from a and the last at 25° from c, 88° apart.", "Up to 10 eV, the mean ε₂, smoothed by 0.1 eV, has peaks of 2.8 at 4.2 eV, 2.1 at 6.3 eV and 2.4 at 7.6 eV."]}, "run_times": {"this_property": ["HSE06 single point with band energies (27 atoms, 36 k-points, bands at 5 k-points): 24 s on 32 vCPUs (AMD EPYC).", "r²SCAN single point with independent-particle optics (27 atoms, 54 k-points, 199 bands, k·p interpolation between the k-points): 34 s on 16 vCPUs (AMD EPYC).", "r²SCAN single point with independent-particle optics (27 atoms, 54 k-points, 1 k-point for the optics, 64 empty bands): 19 s on 16 vCPUs (AMD EPYC).", "Together these used 27 vCPU-minutes."]}}